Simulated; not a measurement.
{"material": "amorphous Sr₀.₆Ta₀.₄O₁.₆ on 4H-SiC", "family": "amorphous insulators on GaN and silicon carbide", "design": {"channel": "4H-SiC", "host": "Sr", "guest": "Ta", "share": 0.4, "nitrogen": 0}, "what": "one cell of amorphous Sr₀.₆Ta₀.₄O₁.₆", "formula": "Sr24Ta16O64", "method": "Quenched from the melt with the learned potential PET-MAD, which also gave the vibrations, and relaxed with its cell in r²SCAN (our DFT code). The gap with vibrations is from one snapshot, so its difference from the gap at rest is noisy. A gap is at Γ. It passes over one filled level for every 20 anions, and up to as many empty ones that are spread over fewer than ten atoms. The optical permittivity is from r²SCAN in VASP.", "check_against_measurements": {"summary": "Barriers for holes were compared with 18 photoemission values from three groups, mostly of simple oxides on GaN. A change of insulator within one group's values was 0.63 eV off, against 1.03 eV for predicting no change, but among the metal oxides alone it was hardly better than predicting no change. Barriers for electrons failed the same check (1.6 eV off, no better than no change), and oxynitrides, the interface's own dipole and the other properties are unchecked.", "properties": {"barrier for holes": {"bar": "missed, with an error in a change of 0.63 eV, where 0.5 was allowed and predicting no change gives 1.03", "least_change_taken_as_resolved": "0.65 eV"}}, "failed": {"barrier for electrons": "an error in a change of 1.63 eV, against a bar of 0.50 and 1.60 for predicting no change"}}, "known_limit": "Against 12 measured cases on GaN and SiC, ten of this method's conduction edges were within about 0.8 eV, as often high as low. MgO's was about 3 eV too low, and that of an oxide of Al and Ti 1.5 eV too high. So a change in the barrier for electrons between insulators was no better than predicting none.", "caveats": ["By our own rule, a cell is partly crystallised if its cations' strongest Bragg peak is over half a perfect crystal's. Glassy ones have 0.15 to 0.4 of it, and some lie between.", "The hybrid's gaps of these glasses can miss those of real films by about 2 eV either way. Silica's is 9.9 eV against a measured 8.9 (Afanas'ev and Stesmans, 2000), and MgO's barriers on GaN are 2.3 eV for holes and 0.1 for electrons, against a measured 1.2 and 2.8 (Supardan and colleagues, 2019)."], "quench_ps": 13.8, "partly_crystallised": false, "density_g_cm3": 5.367, "optical_permittivity_zz": 3.021, "gap_ev": {"r2scan": 4.061, "hse06": 5.024, "dielectric_dependent_pbe0": 6.493, "dielectric_dependent_pbe0_with_vibrations": 6.256}, "cations": {"Sr": {"anions_around": 6.208, "median_bond_angstrom": 2.549}, "Ta": {"anions_around": 5.0, "median_bond_angstrom": 1.902}}, "largest_force_left_ev_angstrom": 0.042, "structure_from_learned_potential": {"lattice_angstrom": [[12.396, 0.0, 0.0], [0.0, 12.396, 0.0], [0.0, 0.0, 12.396]], "sites_fractional": [["O", 0.4559, 0.5967, 0.9236], ["Sr", 0.1918, 0.9467, 0.7421], ["Sr", 0.6492, 0.5654, 0.9176], ["Sr", 0.118, 0.0395, 0.0563], ["O", 0.5136, 0.1355, 0.8916], ["O", 0.9193, 0.4358, 0.0016], ["O", 0.4877, 0.3328, 0.8324], ["Sr", 0.6226, 0.9718, 0.1534], ["Sr", 0.9185, 0.7745, 0.0475], ["Ta", 0.9329, 0.0131, 0.82], ["O", 0.8844, 0.9013, 0.9005], ["O", 0.2912, 0.0614, 0.1528], ["Sr", 0.4695, 0.928, 0.8701], ["Ta", 0.0226, 0.3125, 0.053], ["O", 0.4044, 0.7291, 0.6416], ["O", 0.6022, 0.7805, 0.5393], ["O", 0.594, 0.082, 0.4819], ["O", 0.1969, 0.0989, 0.6217], ["Sr", 0.0282, 0.255, 0.3349], ["O", 0.9963, 0.9523, 0.6986], ["Ta", 0.208, 0.0771, 0.4747], ["Sr", 0.3015, 0.2538, 0.2101], ["O", 0.4712, 0.9592, 0.2891], ["O", 0.8315, 0.1187, 0.7873], ["O", 0.5579, 0.9457, 0.6924], ["Ta", 0.7121, 0.1081, 0.3977], ["O", 0.1128, 0.3548, 0.9347], ["Ta", 0.3676, 0.9369, 0.1853], ["O", 0.2781, 0.8225, 0.2132], ["Sr", 0.6786, 0.1027, 0.6615], ["O", 0.0897, 0.2834, 0.5381], ["O", 0.7521, 0.6926, 0.7038], ["Ta", 0.7657, 0.5498, 0.6653], ["O", 0.6892, 0.2364, 0.3236], ["O", 0.4777, 0.3997, 0.5685], ["O", 0.1212, 0.232, 0.1393], ["O", 0.6001, 0.1595, 0.098], ["Sr", 0.5082, 0.5973, 0.5343], ["O", 0.0381, 0.7746, 0.522], ["O", 0.0174, 0.9285, 0.173], ["O", 0.3301, 0.7768, 0.8607], ["Ta", 0.0106, 0.4063, 0.5727], ["Sr", 0.2147, 0.6718, 0.5727], ["O", 0.8148, 0.1212, 0.5043], ["Ta", 0.1525, 0.7302, 0.8869], ["O", 0.2788, 0.1898, 0.4051], ["Sr", 0.2838, 0.359, 0.5299], ["O", 0.1507, 0.8574, 0.9639], ["O", 0.339, 0.0537, 0.8001], ["Sr", 0.9476, 0.759, 0.699], ["O", 0.0641, 0.0722, 0.8695], ["O", 0.9411, 0.6135, 0.2079], ["Ta", 0.5431, 0.2506, 0.9939], ["O", 0.7987, 0.9086, 0.1272], ["O", 0.488, 0.2006, 0.6619], ["O", 0.2031, 0.3953, 0.3297], ["O", 0.7503, 0.4533, 0.2094], ["O", 0.4175, 0.3096, 0.0495], ["O", 0.2904, 0.2847, 0.7643], ["Sr", 0.7423, 0.4029, 0.396], ["O", 0.5648, 0.7513, 0.7985], ["O", 0.3314, 0.5551, 0.7446], ["O", 0.2065, 0.6068, 0.9554], ["O", 0.3384, 0.5507, 0.4432], ["O", 0.7953, 0.4902, 0.8021], ["Sr", 0.3147, 0.4393, 0.9062], ["Sr", 0.9562, 0.6399, 0.4092], ["Sr", 0.8148, 0.3032, 0.8473], ["Ta", 0.8839, 0.9611, 0.2394], ["O", 0.1498, 0.7537, 0.737], ["O", 0.3265, 0.5523, 0.1969], ["Sr", 0.1198, 0.8469, 0.3392], ["Ta", 0.4042, 0.1876, 0.7816], ["O", 0.9527, 0.368, 0.1848], ["Sr", 0.7739, 0.2523, 0.1482], ["O", 0.8844, 0.1139, 0.2611], ["Sr", 0.4755, 0.9296, 0.4895], ["O", 0.0053, 0.6918, 0.8868], ["O", 0.6977, 0.5289, 0.5297], ["O", 0.2776, 0.9451, 0.4575], ["Sr", 0.3504, 0.69, 0.0662], ["Ta", 0.2495, 0.5381, 0.3224], ["O", 0.9267, 0.2107, 0.0055], ["Sr", 0.0018, 0.5035, 0.8461], ["O", 0.4533, 0.891, 0.0684], ["O", 0.1286, 0.4966, 0.5773], ["O", 0.9705, 0.358, 0.7136], ["O", 0.9112, 0.5559, 0.6188], ["O", 0.7244, 0.9811, 0.3163], ["O", 0.0753, 0.0514, 0.4106], ["Ta", 0.5533, 0.3736, 0.6933], ["O", 0.6876, 0.3132, 0.6768], ["O", 0.5918, 0.5197, 0.7208], ["O", 0.6629, 0.3407, 0.9785], ["Sr", 0.1095, 0.2261, 0.7535], ["Ta", 0.415, 0.6725, 0.7873], ["Sr", 0.9246, 0.9544, 0.5187], ["O", 0.9302, 0.4151, 0.4429], ["O", 0.7931, 0.6141, 0.0407], ["O", 0.9107, 0.8604, 0.3488], ["Ta", 0.6456, 0.8221, 0.6741], ["O", 0.146, 0.6438, 0.3497], ["O", 0.7733, 0.9025, 0.6583], ["Ta", 0.8623, 0.5143, 0.1309]]}, "structure_after_r2scan": {"lattice_angstrom": [[12.275, -0.105, 0.406], [-0.105, 12.431, -0.108], [0.406, -0.108, 12.226]], "sites_fractional": [["O", 0.4508, 0.5833, 0.9308], ["Sr", 0.2088, 0.9633, 0.7171], ["Sr", 0.6409, 0.5379, 0.9529], ["Sr", 0.1057, 0.0358, 0.058], ["O", 0.4883, 0.117, 0.909], ["O", 0.909, 0.4391, 0.0199], ["O", 0.5422, 0.2916, 0.824], ["Sr", 0.5945, 0.9737, 0.1506], ["Sr", 0.8855, 0.7759, 0.0175], ["Ta", 0.946, 0.0212, 0.8085], ["O", 0.8743, 0.9117, 0.8801], ["O", 0.2675, 0.0408, 0.1643], ["Sr", 0.4585, 0.9128, 0.8661], ["Ta", 0.0182, 0.3163, 0.0673], ["O", 0.3927, 0.6519, 0.6379], ["O", 0.5845, 0.8081, 0.5485], ["O", 0.6145, 0.0981, 0.5036], ["O", 0.2004, 0.1384, 0.6357], ["Sr", 0.0101, 0.2543, 0.3556], ["O", 0.0108, 0.961, 0.6819], ["Ta", 0.2176, 0.0996, 0.4888], ["Sr", 0.2981, 0.231, 0.2154], ["O", 0.4419, 0.9449, 0.2963], ["O", 0.8616, 0.1391, 0.7784], ["O", 0.6116, 0.9521, 0.7415], ["Ta", 0.725, 0.1115, 0.3923], ["O", 0.111, 0.3684, 0.9487], ["Ta", 0.3408, 0.9175, 0.1947], ["O", 0.2532, 0.7976, 0.2203], ["Sr", 0.719, 0.094, 0.6607], ["O", 0.102, 0.2977, 0.5359], ["O", 0.7556, 0.7044, 0.7132], ["Ta", 0.7593, 0.5518, 0.6796], ["O", 0.6887, 0.24, 0.3331], ["O", 0.5186, 0.4294, 0.5395], ["O", 0.1136, 0.2283, 0.1415], ["O", 0.6017, 0.1565, 0.0947], ["Sr", 0.527, 0.6205, 0.492], ["O", 0.0263, 0.7655, 0.4929], ["O", 0.9813, 0.9099, 0.1461], ["O", 0.3406, 0.7448, 0.8432], ["Ta", 0.0207, 0.416, 0.5857], ["Sr", 0.2085, 0.6838, 0.5317], ["O", 0.838, 0.1275, 0.4868], ["Ta", 0.1674, 0.7383, 0.8603], ["O", 0.3196, 0.1878, 0.4144], ["Sr", 0.3076, 0.3713, 0.5199], ["O", 0.1793, 0.8603, 0.9491], ["O", 0.3906, 0.0388, 0.7314], ["Sr", 0.9527, 0.7643, 0.6868], ["O", 0.0754, 0.0684, 0.8676], ["O", 0.9409, 0.6277, 0.2167], ["Ta", 0.543, 0.2438, 0.9921], ["O", 0.7609, 0.8895, 0.1223], ["O", 0.4455, 0.2625, 0.6516], ["O", 0.2191, 0.3777, 0.3305], ["O", 0.7508, 0.4648, 0.2517], ["O", 0.4222, 0.3056, 0.0605], ["O", 0.2967, 0.2385, 0.8478], ["Sr", 0.7183, 0.394, 0.448], ["O", 0.5523, 0.7513, 0.7813], ["O", 0.4041, 0.4681, 0.7526], ["O", 0.1925, 0.6019, 0.9212], ["O", 0.3528, 0.5613, 0.3968], ["O", 0.7941, 0.5103, 0.8236], ["Sr", 0.3075, 0.4306, 0.9477], ["Sr", 0.9128, 0.6141, 0.4308], ["Sr", 0.8149, 0.3199, 0.8504], ["Ta", 0.8491, 0.9468, 0.2286], ["O", 0.164, 0.7701, 0.7105], ["O", 0.2907, 0.5287, 0.1503], ["Sr", 0.0613, 0.7761, 0.2831], ["Ta", 0.4181, 0.179, 0.7818], ["O", 0.95, 0.3754, 0.2024], ["Sr", 0.7615, 0.2655, 0.1523], ["O", 0.8617, 0.0997, 0.2571], ["Sr", 0.4768, 0.9643, 0.4915], ["O", 0.0123, 0.7111, 0.8702], ["O", 0.7249, 0.5731, 0.5259], ["O", 0.2741, 0.9634, 0.509], ["Sr", 0.3292, 0.6895, 0.048], ["Ta", 0.2477, 0.521, 0.2989], ["O", 0.9224, 0.2174, 0.0121], ["Sr", 0.0059, 0.5188, 0.8634], ["O", 0.4313, 0.8773, 0.072], ["O", 0.1421, 0.5075, 0.5873], ["O", 0.9811, 0.3692, 0.7305], ["O", 0.9146, 0.5574, 0.6354], ["O", 0.6918, 0.9822, 0.3144], ["O", 0.093, 0.0809, 0.4115], ["Ta", 0.5327, 0.3986, 0.6866], ["O", 0.697, 0.3885, 0.6625], ["O", 0.5899, 0.549, 0.7334], ["O", 0.6628, 0.3436, 0.995], ["Sr", 0.1154, 0.2431, 0.7809], ["Ta", 0.4444, 0.6379, 0.7785], ["Sr", 0.9519, 0.9547, 0.4954], ["O", 0.9264, 0.411, 0.467], ["O", 0.7772, 0.6106, 0.0678], ["O", 0.8788, 0.8584, 0.3412], ["Ta", 0.6638, 0.8271, 0.6709], ["O", 0.1305, 0.6037, 0.3464], ["O", 0.7927, 0.9023, 0.6216], ["Ta", 0.857, 0.5211, 0.1538]]}, "run_times": ["r²SCAN and HSE06 on the channel's crystal in our DFT code (8 atoms): 8 s on 16 vCPUs (Intel Xeon).", "melt, quench and vibrations of the glass with PET-MAD, 6 runs (104 atoms): 2,223 to 2,954 s each on 4 vCPUs (AMD EPYC).", "r²SCAN relaxation of the glass in our DFT code, 6 runs (104 atoms): 167 to 684 s each on 16 vCPUs (AMD EPYC).", "levels of the glass in our DFT code, once with HSE06 and twice with dielectric-dependent PBE0, 6 runs (104 atoms): 292 to 450 s each on 16 vCPUs (AMD EPYC).", "melt and quench of the insulator on the channel with PET-MAD, 10 runs (271 atoms): 1,277 to 4,691 s each on 16 vCPUs (AMD EPYC).", "r²SCAN relaxation of the stack in our DFT code, 10 runs (367 atoms): 240 to 507 s each on 16 vCPUs (AMD EPYC)."]}